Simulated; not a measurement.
{"formula": "NiPt6Sb", "space_group": "Fmmm", "property": "orbital make-up of the electronic states", "method": {"name": "r²SCAN, with Löwdin's projections of the states", "program": "our DFT code", "known_error": "In our tests on 61 crystals, our DFT code and VASP agreed within 0.05 eV on a centre and 1 point on a share nine times in ten, but another choice of orbitals often changes a share by 10 to 60% of itself, and typically moves a centre by 0.1 eV, or by 0.3 for an early metal's d and 0.7 for a metal's p."}, "notes": ["Our DFT code projects the states on free atoms' orbitals, made orthogonal by Löwdin's method, and our own script averages over energy, so counts and shares are approximate.", "A shell's centre is the mean energy of the middle 80% of its filled states, over all its element's atoms, and its marks are the means around their 10% and 90% points. Its count includes its share of the bonds, so a formally empty shell has one too.", "Energies are from the Fermi level, and states are counted down to −12 eV, or −17 for Sb 5s and Sb 5p. A shell may have gaps between its marks, so its centre is a mean and needn't be a level. Weight in a distant band can pull a mark far out, and the centre too.", "Densities of states are of both spins, and are converged to about 5%, except beside narrow peaks and in dips. Those at the Fermi level are averaged over about 0.1 eV, so beside a steep edge they take in its tail.", "The rest of the states lies in shells that aren't named, such as most elements' outer s, or in no orbital, as between the atoms. Most metals' empty p shells aren't projected on, so their neighbours' counts and shares take in part of that weight.", "These states are calculated without spin–orbit coupling, which would split Pt 5d and Sb 5p.", "The remaining notes are on the crystal's structure and ground state.", "r²SCAN can give a metal moments that are too large, or that the real one lacks, and can choose the wrong order."], "caution": "The crystal's structure or ground state is in some doubt; see the notes after the results.", "values": {"filled_shells": {"Ni 3d": {"electrons_per_atom": 8.8, "centre_eV": -1.79, "lower_mark_eV": -3.8, "upper_mark_eV": -0.5}, "Pt 5d": {"electrons_per_atom": 9.0, "centre_eV": -3.4, "lower_mark_eV": -6.0, "upper_mark_eV": -0.8}, "Sb 5s": {"electrons_per_atom": 1.6, "centre_eV": -10.84, "lower_mark_eV": -12.3, "upper_mark_eV": -2.7}, "Sb 5p": {"electrons_per_atom": 3.2, "centre_eV": -5.77, "lower_mark_eV": -8.0, "upper_mark_eV": -2.0}}, "states_at_the_fermi_level_per_eV_per_atom": 0.87, "mean_states_per_eV_per_atom_in_ranges_from_the_fermi_level": {"−1.5 to 0 eV": 1.27, "−0.3 to 0 eV": 0.98, "0 to 0.3 eV": 0.71, "0 to 1.5 eV": 0.5}, "shares_at_the_fermi_level_percent": {"Pt 5d": 67, "Ni 3d": 23, "Sb 5p": 3, "Sb 5s": 1, "the rest": 6}, "states_at_the_fermi_level_per_eV_per_atom_of_its_element": {"Ni 3d": 1.63, "Pt 5d": 0.78, "Sb 5s": 0.079, "Sb 5p": 0.18}}, "structure": {"cell": {"a": 5.541, "b": 7.664, "c": 11.595}, "sites": [["Ni", "4a", 0, 0, 0], ["Pt", "8i", 0, 0, 0.2437], ["Pt", "16j", 0.25, 0.25, 0.122], ["Sb", "4b", 0, 0, 0.5]], "relaxed_in": "r²SCAN", "starting_structure": "a calculated one from the Alexandria database"}, "ground_state": {"method": "r²SCAN", "program": "our DFT code", "energy_above_hull_meV_per_atom": 81, "magnetic_order": "ferromagnetic", "kind_of_order_is_decided_in_this_method": false}, "notes_on_the_results": {"notes": ["Within 1.5 eV of the Fermi level the density of states, per eV and atom and averaged over about 0.1 eV, is highest (1.49) at −0.50 eV. Within 1.5 eV of the Fermi level it is lowest (0.30) at the upper end of that range.", "The remaining notes are on the crystal's structure and ground state.", "The magnetic order is undecided, since the lowest states are too close to rank with confidence.", "A non-collinear magnetic order, of which none was calculated, is likely to be lower."]}, "run_times": {"this_property": ["Our DFT code, r²SCAN single point with density of states (8 atoms, 9×9×9 k-mesh, 16×16×16 k-mesh for the density of states, spin-polarised): 89 s on 16 vCPUs (AMD EPYC)."]}}